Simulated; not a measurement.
{"formula": "ZnGa14Sn", "space_group": "P4/mmm", "property": "electric field gradients and quadrupole couplings", "method": {"name": "r²SCAN", "program": "dft", "known_error": "In our tests on 74 crystals, 83 quadrupole couplings of various elements lay typically 10% from the measured ones, and within 25% four times in five, though small ones can be far off."}, "notes": ["Spin–orbit coupling is left out, which can move the gradients at and beside Sn. In our tests it moved some heavy elements' by next to nothing, and Bi's in Bi₂Se₃ by over half.", "The remaining notes are on the crystal's structure and ground state.", "r²SCAN puts grey tin, the reference for Sn, about 0.1 eV per atom too far below white tin, the metal (against the real difference in Mehl et al., arXiv:2010.07168). So a metal's formation energy can be about 0.1 eV too high for each Sn atom, as our fit to measured intermetallics also finds, with a wide scatter. That changes its energy above the hull only where elemental Sn is a competing phase."], "caution": "Some of these results are doubtful; see the notes after them.", "values": {"sites": null}, "structure": {"cell": {"a": 5.773, "c": 8.82}, "sites": [["Zn", "1a", 0, 0, 0], ["Ga", "1b", 0, 0, 0.5], ["Ga", "1d", 0.5, 0.5, 0.5], ["Ga", "2e", 0, 0.5, 0.5], ["Ga", "2f", 0, 0.5, 0], ["Ga", "8r", 0.2438, 0.2438, 0.2552], ["Sn", "1c", 0.5, 0.5, 0]], "relaxed_in": "r²SCAN", "starting_structure": "a calculated one from the Alexandria database"}, "ground_state": {"method": "r²SCAN", "program": "dft", "energy_above_hull_meV_per_atom": 164, "magnetic_order": "none"}, "notes_on_the_results": {"notes": ["The gradients are for atoms at rest. Vzz is the tensor's principal value of largest size, in 10²¹ V/m², and η its asymmetry. C_Q is the size of eQVzz/h, for ⁶⁹Ga, which has spin 3/2 and Q = +171 mb (Stone, IAEA, INDC(NDS)-0833, 2021). A site's number counts its element's sites in the structure's order. None is given as a value, since a gradient at Ga didn't settle.", "The gradient at Ga1 didn't settle, since its Vzz of about +0.36 changes by 0.17 on a coarser mesh of k-points.", "At Ga2, Vzz = +1.46 along c and η = 0, so ⁶⁹Ga has C_Q = 6.03 MHz and its NQR line at 3.02 MHz.", "At Ga3, Vzz = +1.30 along c and η = 0.42, so ⁶⁹Ga has C_Q = 5.39 MHz and its NQR line at 2.77 MHz. A coarser mesh of k-points changes it by 9%.", "At Ga4, Vzz = +2.38 along c and η = 0.22, so ⁶⁹Ga has C_Q = 9.83 MHz and its NQR line at 4.96 MHz. A coarser mesh of k-points changes it by 11%.", "At Ga5, Vzz = +1.37 along c and η = 0.02, so ⁶⁹Ga has C_Q = 5.65 MHz and its NQR line at 2.82 MHz.", "By Löwdin's projections, Ga2's p orbital along the axis of Vzz holds 0.56 electrons, and the two across it 0.59 each on average; Ga4's p orbital along the axis of Vzz holds 0.57 electrons, and the two across it 0.68 each on average; Ga5's p orbital along the axis of Vzz holds 0.60 electrons, and the two across it 0.61 each on average. These counts move charge from anions to cations, so they compare only between sites with like neighbours, and to about 0.03 electron. In our tests an imbalance of under 0.2 electron followed the gradient poorly.", "Vzz at other sites: Zn +0.67, Sn +5.51.", "At another element's site that isn't called unsure, a coarser mesh of k-points may change the gradient by up to a quarter, or by 0.04 × 10²¹ V/m² where it is small."]}, "run_times": {"this_property": ["r²SCAN single point with electric field gradients (16 atoms, 640 k-points): 18 s on 16 vCPUs (Intel Xeon).", "r²SCAN single point with electric field gradients (16 atoms, 294 k-points): 31 s on 4 vCPUs (Intel Xeon).", "r²SCAN single point (16 atoms, 720 k-points): 33 s on 16 vCPUs (Intel Xeon).", "Together these used 16 vCPU-minutes."]}}